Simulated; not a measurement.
{"formula": "Na2VO(P2O7)", "space_group": "P2_1/c", "property": "Bader charges", "method": {"name": "r²SCAN+U (U = 1 eV on V), with Bader's analysis of the density", "program": "our DFT code", "known_error": "In our tests on over 100 crystals, our DFT code's and VASP's mean charges of an element differed by 0.01 e in the median, and by about 0.3 e at most, in perchlorates, where our DFT code's match a calculation with all the electrons."}, "notes": ["Sites are numbered by element in the order of the structure's list, and are given only where an element's atoms differ by 0.05 e or more.", "A Bader charge is not an oxidation state: in a salt it's usually smaller, and in an alloy it also counts how the atoms share the space.", "Our own script averages the atoms' charges, and gives any maximum of the density on a bond between two like atoms of a non-metal or metalloid to those atoms.", "The remaining notes are on the crystal's structure and ground state.", "r²SCAN+U can choose the wrong magnetic order, or give one to a crystal that really has none.", "A U can give moments to a compound with one d electron that really has none, as it does the metal SrVO₃, and VO₂, whose ions really pair."], "caution": "The crystal's structure or ground state is in some doubt; see the notes after the results.", "values": {"mean_charges_e": {"Na": 0.9, "V": 2.22, "P": 3.88, "O": -1.47}, "charges_of_unlike_sites_e": {"O1": -1.52, "O2": -1.55, "O3": -1.59, "O4": -1.53, "O5": -1.51, "O6": -1.62, "O7": -0.93, "O8": -1.53}, "mean_basin_volumes_Å3": {"Na": 8.9, "V": 7.3, "P": 2.8, "O": 15.8}}, "structure": {"cell": {"a": 7.694, "b": 13.344, "c": 6.284, "beta": 99.56}, "sites": [["Na", "4e", 0.03, 0.1306, 0.4401], ["Na", "4e", 0.4342, 0.2123, 0.34], ["V", "4e", 0.2719, 0.5753, 0.7336], ["P", "4e", 0.1404, 0.1344, 0.9609], ["P", "4e", 0.328, 0.5187, 0.252], ["O", "4e", 0.0332, 0.6393, 0.6977], ["O", "4e", 0.1351, 0.0626, 0.1463], ["O", "4e", 0.2132, 0.2359, 0.0298], ["O", "4e", 0.2159, 0.5339, 0.0294], ["O", "4e", 0.27, 0.5907, 0.4145], ["O", "4e", 0.2854, 0.0924, 0.8205], ["O", "4e", 0.3912, 0.6717, 0.8184], ["O", "4e", 0.4766, 0.0246, 0.2555]], "relaxed_in": "r²SCAN+U (U = 1 eV on V)", "starting_structure": "a calculated one from the Materials Project"}, "ground_state": {"method": "r²SCAN+U", "program": "our DFT code", "energy_above_hull_meV_per_atom": 9, "magnetic_order": "ferrimagnetic", "kind_of_order_is_decided_in_this_method": false}, "notes_on_the_results": {"notes": ["The remaining notes are on the crystal's structure and ground state.", "Learned potentials relaxed some other structures of this formula and put them higher, and DFT didn't calculate them, so one may still be lower.", "The magnetic order is undecided, since the lowest states are too close to rank with confidence.", "The gap depends on the order: in r²SCAN+U and on the same k-points, another state, with opposed spins and no net moment, has a gap that is 0.17 eV wider."]}, "run_times": {"this_property": ["Our DFT code, r²SCAN+U single point with Bader charges (52 atoms, 64 k-points, spin-polarised): 5.0 min on 16 vCPUs (AMD EPYC)."]}}